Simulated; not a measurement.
{"title": "H₂O breaking the last Si–Si back bond of (*Si)SiF₃, on Si(110), with one F on each top Si atom (after 2 F₂)", "sort": "cleavage of the last back bond", "process": "chemical etching, by neutral molecules or atoms in a vacuum, with no ions, light or solvent", "equation": "(*Si)SiF₃ + H₂O(g) → *SiH + SiF₃(OH)(g)", "notation": "A star marks an atom that is bound to the rest of the solid, a dot a dangling bond, and (g) one molecule or atom in the gas.", "surface": "Si(110), with one F on each top Si atom. It was made from the H-ended face, with F in place of each H. The surface had already been through (*Si)(*SiF)₂SiF + F₂(g) → (*Si)(*SiF)SiF₂ + *SiF₂. Then came (*Si)(*SiF)SiF₂ + F₂(g) → (*Si)SiF₃ + *SiF₂. Each earlier step gave the lowest such product that a search found, whatever its barrier.", "molecules": ["H₂O, water"], "series": [{"series": "A molecule breaks one of a surface atom's bonds (the proton's relay: none; the surface: Si(110), with one F on each top Si atom; the site: 1; the bond: to *Si (a back bond); the atom's end groups: F₃; the atom's bonds to the solid: 1; the earlier steps: 2 × F₂)", "what_changes": "the etchant", "here": "H₂O"}, {"series": "A molecule breaks one of a surface atom's bonds (the etchant: H₂O; the proton's relay: none; the atom's end groups: F₃; the atom's bonds to the solid: 1; the earlier steps: 2 × F₂; the kind of bond: one to the solid)", "what_changes": "the surface and its site", "here": "Si(110), with one F on each top Si atom; site 1; (*Si)SiF₃; bond to *Si (a back bond)"}, {"series": "A molecule breaks one of a surface atom's bonds (the etchant: H₂O; the proton's relay: none; the surface: Si(110), with one F on each top Si atom; the site: 1; the atom's end groups at first: F; the kind of bond: one to the solid; the earlier steps' gas: F₂)", "what_changes": "the number of earlier steps on that atom", "here": "2, (*Si)SiF₃, bond to *Si (a back bond)"}], "method": {"slab": "The slab was cut from the bulk crystal, with 5 atomic layers and an H-capped back. The lowest layer and its H are held. For this record DFT relaxed all but the 24 held atoms of the slab's 88 (Si₆₀H₁₂F₁₆), in a periodic cell of 11.53 by 10.87 Å at 90° (1.25 nm²) that is 27.5 Å high. The cell's sides and the held atoms' places were set beforehand, with our DFT code, another plane-wave PAW code.", "dft": "Plane-wave PAW DFT in VASP 6.6.1, with a cutoff of 500 eV, a 2×2 mesh of k-points shifted from Γ by 0.5 and 0.5 of a step, Gaussian smearing of 0.01 eV and a dipole correction. Each gas is one molecule in a box, at the same cutoff. The PAW datasets are VASP's F_GW_new, H_GW, O_GW_new and Si, whose projectors are applied in real space on slabs. Structures were converged on r²SCAN+rVV10's own forces, to 0.03 eV/Å unless a doubt says otherwise, by our optimiser, in which a learned potential only chooses the next point. Each energy is then a single point from a fresh start, with its total moment held at a whole number. Where a closed shell on a slab had orbitals that polarise easily, or a narrow gap, a start with opposed moments was tried too, and a triplet if that won, if the gap was narrow or, in r²SCAN+rVV10, if one atom had filled and empty levels close together. A molecule with a small gap was tried at other total moments. Other methods began from r²SCAN+rVV10's moments, and on a slab kept an open shell's total. The lowest state is given, and that search can miss a lower one. The values in HSE06-D3(BJ), rev-vdW-DF2 and RPBE are such single points on r²SCAN+rVV10's structures, and not those methods' own minima or saddles. RPBE has no dispersion term, so can put a state that dispersion binds, as it does a large adsorbed molecule, far too high. Short launches in RPBE start each run, seed its spins, and print the charges of r²SCAN+rVV10's orbitals, which they then hold still. Their energies and forces, of which VASP can warn, aren't used. HSE06's exact exchange is on VASP's coarser grid (PRECFOCK = Fast), which by an estimate puts about 1% of such cases off by 0.02 to 0.05 eV, or over 10% of a small value.", "search": "Paths were searched with the potential PET-MAD (PET-MAD-S 1.6, learned from r²SCAN without spin), with D3(BJ) added. From 1 choice of reacting atoms it relaxed 112 poses with the bonds half made, tried to climb from 16 of them to saddles, and drove the bonds from 10 other starts, and found 11 paths, repeats included. 5 of the lowest paths were then tried in DFT. The record gives one that runs downhill from the gas if there is one, and otherwise the lowest, preferring those without side reactions. Each saddle has a negative curvature in DFT, and was followed down on both sides. A lower path, or another reaction altogether, may exist. Any barrier between the gas and the path's start wasn't searched for in DFT. Beside those counts, a second search from 40 new starts, with another learned potential, offered DFT two further paths. The lowest product was also sought by a second search, from new starts.", "clusters": "A value “on a cluster” is the slab's in HSE06-D3(BJ), plus the named method's less HSE06-D3(BJ)'s on H14F4OSi6, which is cut from each structure around the reacting atoms, with H on its 12 cut bonds. A gas is its own cluster. Those runs are PySCF's, all-electron and scalar-relativistic (X2C), with density fitting and no counterpoise correction. The functionals are in x2c-TZVPPall with added diffuse functions, and the VV10 and rVV10 terms are evaluated on densities that were converged without them. CCSD(T) is on restricted Hartree–Fock orbitals in x2c-TZVPPall, with a frozen core, and without the empty natural orbitals that MP2 and HSE06 hardly fill. MP2 adds those orbitals and the step to x2c-QZVPPall with diffuse functions, without extrapolating. Whatever the cluster leaves out, such as most of a molecule's binding by dispersion, stays the hybrid's. As a test of the cut, the change from r²SCAN+rVV10 to HSE06-D3(BJ) in the barrier differs by 0.05 eV between cluster and slab, or 6% of that value. In six steps of deposition, ωB97M-V's values on a cluster lay a mean 0.07 eV (6%) from its values on the whole slab in our DFT code, mostly binding more, and 0.19 eV (25%) for one adsorption.", "zero_point_terms": "They are harmonic, from the vibrations of 11 atoms at and around the reacting bonds, with all the others held. DFT's are from central differences of 0.03 Å, which soften the turning of an X–H, so that a free H₂'s or HF's reads up to about 200i cm⁻¹. "}, "known_errors": ["Where 17 saddles from the same search were set against experiments, mostly for small molecules on silicon and metals, r²SCAN+rVV10's energy from the gas was off by 0.38 eV on average (70% of their mean size), and too low in 16. Against seven measured activation energies of eliminations from silanes, halodisilanes and germanes in the gas, r²SCAN+rVV10 with zero-point terms was off by 0.18 eV on average (8%), and missed our mark on the changes between like reactions (0.28 eV off, or about 100% of their mean size). On those molecules ωB97M-V (7%) and CCSD(T) (5%) met our marks. The highest step of one atom's removal didn't predict the measured activation energies of eight whole etches of Si and SiO₂, and missed our mark. Three of those, all by halogens or their atoms, had a stage for which no path to a stable product was found, and the other five were off by 0.8 eV on average (about 80%). These checks, and any counts of repeated searches, are from calculations in our DFT code, another code. The quickest 26 of 28 steps that were searched afresh in both codes had the same sort of outcome, though in one a search found only a part of the path. Their r²SCAN+rVV10 barriers and other energies differed by a mean 0.018 eV (under 2%), and by at most 0.05 eV but for two reaction energies (0.13 and 0.28 eV), whose searches probably found different products. The other 2 weren't compared.", "In a random 44 steps with a whole barrier, a harder search from another seed moved that by a mean 0.04 eV (3%), and lowered no highest saddle by over 0.05 eV, but in two it found only a barrier 0.3 or 0.5 eV (5 or 48%) higher. Of eight with a partial or stray path, it lowered one by 1.05 eV (75% of those barriers' mean). Of 11 with no barrier, it gave a saddle in one. ", "Energies are electronic ones, extrapolated to no smearing, with no zero-point, thermal or entropy terms and no spin–orbit coupling. They hold for this slab and coverage, and the slab's size wasn't varied for this case.", "A surface that earlier steps prepared may not be in its lowest form. ", "The earlier steps leave the group in a pit, where its neighbours' new atoms can press on it, and its leaving relieves that strain. "], "reacting_bonds": {"mechanism_searched": "The reacting Si atom gains OH, and the Si atom from which it parts gains H.", "site_and_mechanism": "directly", "bonds_to_form": ["Si49–O89", "Si46–H90"], "bonds_to_break": ["O89–H90", "Si49–Si46"]}, "outcome": "One saddle was found on the path.", "values": [{"quantity": "barrier", "definition": "The energy of the saddle less that of the adsorbed complex. The path itself starts 0.29 eV above the latter, and no barrier between those two was calculated.", "eV": {"r²SCAN+rVV10": 0.85, "CCSD(T) on a cluster": 0.98, "HSE06-D3(BJ)": 0.86, "rev-vdW-DF2": 0.86, "RPBE": 1.22, "ωB97M-V on a cluster": 0.89}, "agreement": "The slab's 3 methods with dispersion span 0.01 eV, or 1% of r²SCAN+rVV10's value.", "zero_point_term_to_add_eV": {"r²SCAN+rVV10": 0.08}}, {"quantity": "saddle's energy from the gas", "definition": "The energy of the saddle less that of the reactants apart. It's negative where the saddle lies below the gas's level.", "eV": {"r²SCAN+rVV10": 0.6, "CCSD(T) on a cluster": 0.77, "HSE06-D3(BJ)": 0.67, "rev-vdW-DF2": 0.65, "RPBE": 1.24, "ωB97M-V on a cluster": 0.66}, "agreement": "The slab's 3 methods with dispersion agree on the sign, and span 0.07 eV, or 12% of r²SCAN+rVV10's value. RPBE, without dispersion, has the same sign as r²SCAN+rVV10.", "zero_point_term_to_add_eV": {"r²SCAN+rVV10": 0.12}}, {"quantity": "reverse barrier", "definition": "The energy of the saddle less that of the path's end.", "eV": {"r²SCAN+rVV10": 3.18, "CCSD(T) on a cluster": 3.49, "HSE06-D3(BJ)": 3.19, "rev-vdW-DF2": 3.16, "RPBE": 4.32, "ωB97M-V on a cluster": 3.3}, "agreement": "The slab's 3 methods with dispersion span 0.03 eV, or 1% of r²SCAN+rVV10's value.", "zero_point_term_to_add_eV": {"r²SCAN+rVV10": 0.11}}, {"quantity": "adsorption energy", "definition": "The energy of the adsorbed complex less that of the reactants apart. It's negative where the gas binds, before it reacts. Only places near the reacting sites were searched.", "eV": {"r²SCAN+rVV10": -0.25, "CCSD(T) on a cluster": -0.21, "HSE06-D3(BJ)": -0.2, "rev-vdW-DF2": -0.2, "RPBE": 0.02, "ωB97M-V on a cluster": -0.23}, "agreement": "The slab's 3 methods with dispersion agree on the sign, and span 0.05 eV, or 20% of r²SCAN+rVV10's value.", "zero_point_term_to_add_eV": {"r²SCAN+rVV10": 0.04}}, {"quantity": "reaction energy", "definition": "The energy of the products apart less that of the reactants apart. It's negative where the step releases energy. The surface after was relaxed from this path's end, and may not be in its lowest form.", "eV": {"r²SCAN+rVV10": -2.12, "CCSD(T) on a cluster": -2.35, "HSE06-D3(BJ)": -2.13, "rev-vdW-DF2": -2.14, "RPBE": -3.28, "ωB97M-V on a cluster": -2.25}, "agreement": "The slab's 3 methods with dispersion agree on the sign, and span 0.02 eV, or 1% of r²SCAN+rVV10's value. RPBE, without dispersion, has the same sign as r²SCAN+rVV10.", "zero_point_term_to_add_eV": {"r²SCAN+rVV10": -0.03}}, {"quantity": "reaction energy before anything leaves", "definition": "The energy of the path's end less that of the reactants apart.", "eV": {"r²SCAN+rVV10": -2.58, "CCSD(T) on a cluster": -2.72, "HSE06-D3(BJ)": -2.53, "rev-vdW-DF2": -2.51, "RPBE": -3.08, "ωB97M-V on a cluster": -2.63}, "agreement": "The slab's 3 methods with dispersion agree on the sign, and span 0.07 eV, or 3% of r²SCAN+rVV10's value. RPBE, without dispersion, has the same sign as r²SCAN+rVV10.", "zero_point_term_to_add_eV": {"r²SCAN+rVV10": 0.01}}, {"quantity": "desorption energy of what leaves", "definition": "The energy of the products apart less that of the path's end. It includes the surface's relaxation afterwards, and no barrier to it was searched for.", "eV": {"r²SCAN+rVV10": 0.46, "CCSD(T) on a cluster": 0.38, "HSE06-D3(BJ)": 0.4, "rev-vdW-DF2": 0.37, "RPBE": -0.2, "ωB97M-V on a cluster": 0.39}, "agreement": "The slab's 3 methods with dispersion agree on the sign, and span 0.09 eV, or 20% of r²SCAN+rVV10's value. RPBE, without dispersion, has the opposite sign to r²SCAN+rVV10.", "zero_point_term_to_add_eV": {"r²SCAN+rVV10": -0.04}}], "rate_constants": {"about": "log₁₀ of rates in s⁻¹ over one saddle at one site, by harmonic transition-state theory. Each takes its method's energies, and r²SCAN+rVV10's quantum vibrations of the atoms that the zero-point terms cover, with those under 50 cm⁻¹ raised to that. The spread is that of the methods with dispersion. It isn't the whole error, since tunnelling, other paths, anharmonic motion and the other atoms' entropy are left out. None is given where a barrier is too low for the theory, or from a molecule that the method binds by under 3kT. They haven't been checked against measurements, and aren't rates of growth or etching.", "tables": [{"of": "From the gas over the saddle. It's for a free site and an ideal gas at 1 Torr, and holds while adsorbed molecules mostly desorb again. None is given where they would mostly fill the site. ", "rates": [{"celsius": 25, "log10_per_second": {"r²SCAN+rVV10": -10.5, "CCSD(T) on a cluster": -13.3, "HSE06-D3(BJ)": -11.5, "rev-vdW-DF2": -11.3, "RPBE": -21.2, "ωB97M-V on a cluster": -11.5}, "spread_in_decades": 2.8}, {"celsius": 250, "log10_per_second": {"r²SCAN+rVV10": -5.6, "CCSD(T) on a cluster": -7.2, "HSE06-D3(BJ)": -6.2, "rev-vdW-DF2": -6.0, "RPBE": -11.7, "ωB97M-V on a cluster": -6.1}, "spread_in_decades": 1.6}, {"celsius": 600, "log10_per_second": {"r²SCAN+rVV10": -2.9, "CCSD(T) on a cluster": -3.8, "HSE06-D3(BJ)": -3.2, "rev-vdW-DF2": -3.1, "RPBE": -6.5, "ωB97M-V on a cluster": -3.2}, "spread_in_decades": 0.9}]}, {"of": "From the adsorbed complex over the saddle. The molecule can desorb instead, so this doesn't rank gases by how readily they react. ", "rates": [{"celsius": 25, "log10_per_second": {"r²SCAN+rVV10": -5.4, "CCSD(T) on a cluster": -7.5, "HSE06-D3(BJ)": -5.6, "rev-vdW-DF2": -5.4, "RPBE": null, "ωB97M-V on a cluster": -6.0}, "spread_in_decades": 2.1}, {"celsius": 250, "log10_per_second": {"r²SCAN+rVV10": 0.8, "CCSD(T) on a cluster": -0.4, "HSE06-D3(BJ)": 0.7, "rev-vdW-DF2": 0.8, "RPBE": null, "ωB97M-V on a cluster": 0.5}, "spread_in_decades": 1.2}]}, {"of": "Backwards from the path's end over the saddle. The molecule can desorb instead, so this doesn't rank gases by how readily they react. ", "rates": [{"celsius": 25, "log10_per_second": {"r²SCAN+rVV10": -45.2, "CCSD(T) on a cluster": -50.4, "HSE06-D3(BJ)": -45.4, "rev-vdW-DF2": -44.8, "RPBE": null, "ωB97M-V on a cluster": -47.1}, "spread_in_decades": 5.6}, {"celsius": 250, "log10_per_second": {"r²SCAN+rVV10": -21.5, "CCSD(T) on a cluster": -24.4, "HSE06-D3(BJ)": -21.6, "rev-vdW-DF2": -21.3, "RPBE": null, "ωB97M-V on a cluster": -22.6}, "spread_in_decades": 3.1}, {"celsius": 600, "log10_per_second": {"r²SCAN+rVV10": -8.9, "CCSD(T) on a cluster": -10.7, "HSE06-D3(BJ)": -9.0, "rev-vdW-DF2": -8.8, "RPBE": null, "ωB97M-V on a cluster": -9.6}, "spread_in_decades": 1.9}]}]}, "notes": ["Where two minima follow each other on the path, the saddle between them wasn't located. They can differ in conformation or in bonding.", "O89–H90 parted between intermediate 1 and the path's end, along a rough scan that rose by 0.02 eV at most and stayed below the highest saddle.", "A separate search over sites and conformers found no product of this equation alone that lies more than 0.05 eV below this path's."], "states": {"about": "All of these are r²SCAN+rVV10's, unless a key names another method. An atom's number is its place in the cell, and a bonded neighbour is any atom within about 1.3 times the sum of the covalent radii, which at a saddle can be a mere contact. Energies count from the surface before the step, with any arriving gas far away. An imaginary wavenumber is from DFT's curvature along a direction that the optimiser's model gave, so its size is roughly a lower limit. Stiff vibrations are the harmonic ones above 1300 cm⁻¹, of the atoms around the reacting bonds alone. A slab's gap and edges are those of the whole thin slab at its k-points, surface states and underside included, so they aren't the material's own. Those points omit Γ, so they can overstate even the slab's gap, and serve only to compare states. Where a molecule has no bound empty level, its LUMO is a state of its box. The dipole is the whole cell's, and is positive where its positive end is on top. Bader's charges are left out where their basins were doubtful, and on a slab with covalent bonds between like atoms, where their signs can mislead. Hirshfeld's are on another scale, and are usually several times smaller. ", "in_order": [{"state": "the surface before the step", "is": "a minimum", "lengths_Å": {"Si49–Si46": 2.35}, "bonded_neighbours_Å": {"Si46": "Si39 2.34, Si37 2.35, Si49 2.35, Si28 2.41", "Si49": "F87 1.58, F85 1.58, F73 1.59, Si46 2.35"}, "hirshfeld_charges_e": {"Si46": 0.0, "Si49": 0.46}, "gap_eV": {"r²SCAN+rVV10": 2.02, "HSE06-D3(BJ)": 2.46}, "band_edges_from_the_vacuum_eV": {"r²SCAN+rVV10": {"highest_filled": -7.05, "lowest_empty": -5.03}, "HSE06-D3(BJ)": {"highest_filled": -7.44, "lowest_empty": -4.97}}, "dipole_e_Å": -1.25}, {"state": "the arriving gas", "is": "a molecule of H₂O", "lengths_Å": {"O89–H90": 0.96}, "stiff_vibrations_per_cm": [1629, 3778, 3882], "bonded_neighbours_Å": {"O89": "H90 0.96, H91 0.96", "H90": "O89 0.96"}, "hirshfeld_charges_e": {"O89": -0.31, "H90": 0.15}, "homo_lumo_gap_eV": {"r²SCAN+rVV10": 7.19, "HSE06-D3(BJ)": 7.95}}, {"state": "the adsorbed complex", "is": "a minimum off the path, the lowest that was found with the gas whole, which may lie at another site", "energy_eV": -0.25, "lengths_Å": {"O89–H90": 0.96, "O89–Si49": 3.07, "O89–F87": 2.67}, "stiff_vibrations_per_cm": [1633, 3760, 3865], "bonded_neighbours_Å": {"Si49": "F85 1.58, F87 1.58, F73 1.59, Si46 2.35", "F87": "Si49 1.58", "O89": "H90 0.96, H91 0.96", "H90": "O89 0.96"}, "hirshfeld_charges_e": {"Si49": 0.45, "F87": -0.13, "O89": -0.29, "H90": 0.16}, "gap_eV": {"r²SCAN+rVV10": 2.03, "HSE06-D3(BJ)": 2.47}, "dipole_e_Å": -1.0}, {"state": "the path's start", "is": "a minimum", "energy_eV": 0.04, "lengths_Å": {"Si49–O89": 1.92, "Si46–H90": 4.11, "O89–H90": 0.97, "Si49–Si46": 2.45}}, {"state": "the saddle", "is": "a saddle", "energy_eV": 0.6, "lengths_Å": {"Si49–O89": 1.76, "Si46–H90": 3.89, "O89–H90": 0.99, "Si49–Si46": 3.04}, "angles_deg": {"H90–O89–Si49": 120, "Si46–Si49–O89": 92, "O89–H90–Si46": 63, "Si49–Si46–H90": 38}, "stiff_vibrations_per_cm": [1535, 3328, 3409], "bonded_neighbours_Å": {"Si46": "Si37 2.34, Si39 2.38, Si28 2.41", "Si49": "F87 1.58, F73 1.59, F85 1.61, F86 1.98, O89 1.76", "O89": "H91 0.99, H90 0.99, Si49 1.76", "H90": "O89 0.99"}, "hirshfeld_charges_e": {"Si46": -0.1, "Si49": 0.54, "O89": -0.14, "H90": 0.15}, "gap_eV": {"r²SCAN+rVV10": 1.88, "HSE06-D3(BJ)": 2.31}, "dipole_e_Å": -0.93, "other_bonds_since_the_reactants": "Si49–F86 formed"}, {"state": "intermediate 1", "is": "a minimum", "energy_eV": -0.99, "lengths_Å": {"Si49–O89": 1.68, "Si46–H90": 3.33, "O89–H90": 1.01, "Si49–Si46": 5.08}, "stiff_vibrations_per_cm": [1605, 2708, 3003], "bonded_neighbours_Å": {"Si46": "Si28 2.36, Si37 2.37, Si39 2.38", "Si49": "F85 1.54, F73 1.55, F87 1.56, O89 1.68", "O89": "H90 1.01, H91 1.02, Si49 1.68", "H90": "O89 1.01"}, "hirshfeld_charges_e": {"Si46": -0.12, "Si49": 0.71, "O89": -0.13, "H90": 0.15}, "gap_eV": {"r²SCAN+rVV10": 1.65, "HSE06-D3(BJ)": 2.05}, "dipole_e_Å": -0.42}, {"state": "the path's end", "is": "a minimum", "energy_eV": -2.58, "lengths_Å": {"Si49–O89": 1.61, "Si46–H90": 1.48, "O89–H90": 3.17, "Si49–Si46": 5.5}, "stiff_vibrations_per_cm": [2235, 3773], "bonded_neighbours_Å": {"Si46": "H90 1.48, Si37 2.33, Si28 2.34, Si39 2.36", "Si49": "F87 1.56, F85 1.57, F73 1.57, O89 1.61", "O89": "H91 0.96, Si49 1.61", "H90": "Si46 1.48"}, "hirshfeld_charges_e": {"Si46": 0.05, "Si49": 0.64, "O89": -0.28, "H90": -0.07}, "gap_eV": {"r²SCAN+rVV10": 2.03, "HSE06-D3(BJ)": 2.47}, "dipole_e_Å": -1.27}, {"state": "the surface after the step", "is": "a minimum", "lengths_Å": {"Si46–H90": 1.48}, "stiff_vibrations_per_cm": [2234], "bonded_neighbours_Å": {"Si46": "H90 1.48, Si37 2.33, Si28 2.34, Si39 2.36", "H90": "Si46 1.48"}, "hirshfeld_charges_e": {"Si46": 0.05, "H90": -0.07}, "gap_eV": {"r²SCAN+rVV10": 2.01, "HSE06-D3(BJ)": 2.46}, "band_edges_from_the_vacuum_eV": {"r²SCAN+rVV10": {"highest_filled": -7.02, "lowest_empty": -5.01}, "HSE06-D3(BJ)": {"highest_filled": -7.42, "lowest_empty": -4.96}}, "dipole_e_Å": -1.2}, {"state": "the leaving gas", "is": "a molecule of SiHOF₃", "lengths_Å": {"Si49–O89": 1.6}, "stiff_vibrations_per_cm": [3871], "bonded_neighbours_Å": {"Si49": "F73 1.56, F87 1.57, F85 1.57, O89 1.60", "O89": "H91 0.96, Si49 1.60"}, "hirshfeld_charges_e": {"Si49": 0.65, "O89": -0.29}, "homo_lumo_gap_eV": {"r²SCAN+rVV10": 8.53, "HSE06-D3(BJ)": 9.32}}]}, "structures": {"about": "Positions in Å of the reacting groups and the atoms that hold them, with the vacuum along +z. The minima and saddles are r²SCAN+rVV10's. The slab is periodic in its plane, so two bonded atoms may be printed a cell apart.", "the path's start": "Si28 5.76 4.02 11.23; Si37 3.80 1.28 12.99; Si39 7.67 1.25 13.03; Si46 5.72 2.58 13.20; Si49 6.05 2.87 15.61; F73 5.86 1.37 16.18; F85 7.67 2.74 15.36; F86 6.39 5.05 14.60; F87 6.29 3.86 16.85; O89 4.20 3.10 16.07; H90 4.14 3.70 16.83; H91 3.78 2.24 16.30", "the saddle": "Si28 5.77 3.99 11.20; Si37 3.91 1.37 12.91; Si39 7.62 1.31 13.04; Si46 5.75 2.77 13.28; Si49 6.37 2.95 16.24; F73 5.94 1.42 16.38; F85 7.77 2.70 15.50; F86 6.61 4.80 15.59; F87 6.92 3.44 17.64; O89 4.71 3.40 16.62; H90 4.44 4.35 16.58; H91 4.00 2.74 16.46", "the path's end": "Si28 5.76 4.08 11.03; Si37 3.84 1.29 12.90; Si39 7.70 1.38 12.99; Si46 5.73 2.67 12.90; Si49 5.58 3.88 18.27; F73 4.97 3.59 19.69; F85 6.87 2.99 18.13; F86 7.11 4.18 15.52; F87 6.00 5.38 18.18; O89 4.51 3.62 17.10; H90 5.56 3.51 14.11; H91 4.03 2.78 17.07"}, "run_times": ["search for the lowest product with the learned potential PET-MAD and D3(BJ), 3 runs (86 to 91 atoms): 125 to 288 s each on 16 vCPUs (AMD EPYC, Intel Xeon).", "relaxations with the learned potential PET-MAD and D3(BJ) (88 atoms): 258 s on 8 vCPUs (AMD EPYC).", "search for the step's paths with the learned potential PET-MAD and D3(BJ) (91 atoms): 3,766 s on 16 vCPUs (AMD EPYC).", "starts for a second search with the learned potential PET-MAD and D3(BJ) (91 atoms): 477 s on 8 vCPUs (AMD EPYC).", "searches for saddles and their ends with a learned potential, and not DFT (91 atoms): 83 s on one shared H100.", "single points on a second search's paths with the learned potential PET-MAD and D3(BJ) (91 atoms): 143 s on 4 vCPUs (AMD EPYC).", "first guesses at the step's saddles with the learned potential PET-MAD and D3(BJ) (91 atoms): 265 s on 16 vCPUs (AMD EPYC).", "relaxations with a learned potential, and not DFT (85 atoms): 22 s on one shared H100.", "checks of the proposed structures with the learned potential PET-MAD and D3(BJ) (91 atoms): 59 s on 8 vCPUs (AMD EPYC).", "single points of a molecule or a capped cluster in HSE06-D3(BJ), ωB97M-V, r²SCAN+rVV10, in a triple-zeta basis, in PySCF, 4 runs (3 to 22 atoms): 12 to 233 s each on 8 vCPUs (AMD EPYC, Intel Xeon).", "CCSD(T) of a molecule or a capped cluster in a triple-zeta basis, with MP2 in a quadruple-zeta one, in PySCF (22 atoms): 1,659 s on 16 vCPUs (Intel Xeon).", "CCSD(T) of a molecule or a capped cluster in a triple-zeta basis, with MP2 in a quadruple-zeta one, in PySCF, 3 runs (3 to 19 atoms): 6 to 394 s each on 8 vCPUs (AMD EPYC, Intel Xeon).", "single points of a molecule or a capped cluster in HSE06-D3(BJ), ωB97M-V, r²SCAN+rVV10, in a triple-zeta basis, in PySCF, 4 runs (25 atoms): 162 to 253 s each on 16 vCPUs (AMD EPYC, Intel Xeon).", "CCSD(T) of a molecule or a capped cluster in a triple-zeta basis, with MP2 in a quadruple-zeta one, in PySCF, in which at least one calculation stopped for want of memory, 4 runs (25 atoms): 69 to 96 s each on 16 vCPUs (AMD EPYC, Intel Xeon).", "CCSD(T) of a molecule or a capped cluster in a triple-zeta basis, with MP2 in a quadruple-zeta one, in PySCF, 4 runs (25 atoms): 1,403 to 2,123 s each on 32 vCPUs (AMD EPYC, Intel Xeon)."]}